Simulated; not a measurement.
{"formula": "RbCuWS4", "space_group": "P2_1/m", "property": "relaxed structure and formation energy", "method": {"name": "r²SCAN+rVV10", "program": "dft"}, "notes": ["A learned potential took the relaxation's first steps, and DFT finished it. No distortion of lower symmetry was looked for, except any that an order of spins or orbitals brings, so the crystal may be unstable against one.", "The values with spin–orbit coupling rest on a further run, with no atom moved. All the others leave it out.", "The hull is built from a list of measured and predicted phases of these elements, in the same method. Most of those were relaxed by a learned potential and then loosely by DFT, which in a few left the potential's cell as it was.", "In our tests the cohesive energies of 22 transition metals missed by 0.4 eV per atom on average, and a compound carries its elements' errors in proportion.", "A label such as S1 counts that element's sites, in the structure's order.", "The formation energy is relative to bcc Rb, fcc Cu, bcc W and orthorhombic S₈.", "r²SCAN+rVV10 puts Cu's and Ag's filled d levels too high, so such a compound's gap is typically 0.6 to 1.1 eV too narrow, and can close."], "values": {"formation_energy_eV_per_atom": -0.834, "energy_above_hull_meV_per_atom": 31, "cohesive_energy_eV_per_atom": 4.5, "band_gap_eV": 1.57, "gap_is_direct": false, "least_direct_gap_eV": 1.8, "density_g_per_cm3": 4.31, "volume_Å3_per_atom": 25.36, "magnetic_order": "none", "formation_energy_with_spin_orbit_eV_per_atom": -0.825, "band_gap_with_spin_orbit_eV": 1.54, "least_direct_gap_with_spin_orbit_eV": 1.78, "dimensions_of_bonding": 3, "is_polar": false, "nearest_neighbours_Å": {"W–S": 2.19, "Cu–S": 2.27, "Rb–S": 3.4}, "neighbours": {"Rb": "9 S at 3.40 to 3.63 Å [2 more S at 4.31 Å]", "Cu": "4 S (1 at 2.27, 2 at 2.30 and 1 at 2.32 Å) and 2 W at 2.71 and 2.72 Å [CuS₄ tetrahedron, angles 103 to 113°]", "W": "4 S (1 at 2.19, 2 at 2.21 and 1 at 2.24 Å) and 2 Cu at 2.71 and 2.72 Å [WS₄ tetrahedron]", "S1": "1 W at 2.24 Å, 1 Cu at 2.32 Å (W–S–Cu 73°) and 4 Rb (1 at 3.41, 1 at 3.43 and 2 at 3.63 Å)", "S2": "1 W at 2.19 Å, 1 Cu at 2.27 Å (W–S–Cu 75°) and 1 Rb at 3.40 Å", "S3": "1 W at 2.21 Å, 1 Cu at 2.30 Å (W–S–Cu 74°) and 2 Rb at 3.54 and 3.56 Å"}, "lowest_mixture_of_other_formulas": [{"formula": "Rb2WS4", "space_group": "Pnma", "share_of_atoms": 0.5, "formation_energy_eV_per_atom": -1.167, "structure_is_from": "the Materials Project"}, {"formula": "CuS", "space_group": "R-3m", "share_of_atoms": 0.286, "formation_energy_eV_per_atom": -0.291, "structure_is_from": "our own calculations"}, {"formula": "WS2", "space_group": "P6_3/mmc", "share_of_atoms": 0.214, "formation_energy_eV_per_atom": -0.916, "structure_is_from": "the Materials Project"}], "energy_above_that_mixture_meV_per_atom": 29}, "structure": {"cell": {"a": 5.433, "b": 7.203, "c": 9.466, "beta": 106.58}, "sites": [["Rb", "2e", 0.1956, 0.25, 0.3611], ["Cu", "2e", 0.6466, 0.25, 0.7916], ["W", "2e", 0.1469, 0.25, 0.7905], ["S", "2e", 0.8072, 0.25, 0.5898], ["S", "2e", 1.0076, 0.25, 0.986], ["S", "4f", 0.3832, 0.0005, 0.7923]], "relaxed_in": "r²SCAN+rVV10", "before_relaxation": {"source": "a calculated one from the Alexandria database", "space_group": "P2_1/m", "cell": {"a": 5.494, "b": 7.58, "c": 9.984, "beta": 105.81}, "sites": [["Rb", "2e", 0.1839, 0.25, 0.3455], ["Cu", "2e", 0.6418, 0.25, 0.7815], ["W", "2e", 0.142, 0.25, 0.7805], ["S", "2e", 0.8101, 0.25, 0.5897], ["S", "2e", 0.998, 0.25, 0.9666], ["S", "4f", 0.3781, 0.011, 0.7831]]}}, "notes_on_the_results": {"notes": ["Through its 4 S, Cu shares edges with 2 W. Through its 4 S, W shares edges with 2 Cu. That count leaves out Rb.", "The crystal lies 31 meV per atom above another structure of this formula, one from our own calculations in space group I-4. That structure has a formation energy of −0.865 eV per atom and 24.9 Å³ per atom, and is listed with 7 atoms in its primitive cell. On its own mesh of k-points, that structure's gap is 1.7 eV in r²SCAN+rVV10.", "The CuS in the mixture lies 8 meV per atom below a measured form, which is in space group P6_3/mmc (COD 9009723).", "No moments survive from a start with parallel spins.", "The band gap is indirect, from the zone-boundary point k = (0.5, 0, 0) to Γ. The least direct gap lies at the zone-boundary point k = (0.5, 0, 0). Here k is in the reciprocal axes of the conventional cell."], "on_the_method": {"known_error": "On compounds with a large volume per atom in our tests, it missed measured formation enthalpies by 0.06 eV per atom and volumes by 1.7% on average. Its competing phases and elements may have used any of our builds. Put on one zero, their energies agreed within 0.13 meV per atom in nine of ten, but about one magnetic run in fifty ended in another state."}}, "run_times": {"relaxation_and_ground_state": ["The learned potential PET-MAD, first guess at the structure, which DFT may not use (14 atoms): 14 s on 4 vCPUs (AMD EPYC).", "r²SCAN+rVV10 single point, 2 runs (14 atoms, 24 k-points): 7 s and 30 s (spin-polarised) on 4 vCPUs.", "r²SCAN+rVV10 single point (14 atoms, 112 k-points): 14 s on 16 vCPUs (Intel Xeon).", "r²SCAN+rVV10 relaxation (14 atoms, 24 k-points, 7 steps): 11 s on 16 vCPUs (Intel Xeon).", "r²SCAN+rVV10 single point with band energies, 2 runs (14 atoms, 36 k-points): 5 s (bands at 21 k-points) and 11 s (bands at 89 k-points) on 16 vCPUs (Intel Xeon).", "r²SCAN+rVV10+SOC single point with band energies (14 atoms, 24 k-points, bands at 13 k-points): 13 s on 16 vCPUs (Intel Xeon).", "Together these used 18 vCPU-minutes."]}}